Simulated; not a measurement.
{"formula": "TaFe4Ga", "space_group": "F-43m", "property": "optical response and colour of a metal", "method": {"name": "r²SCAN", "program": "dft", "known_error": "In our tests on 21 metals, its reflectance near 633 nm missed the measured one by 4 percentage points in the median, but by 19 to 28 in copper, TiN and AuAl₂, and in an earlier test by 38 in VN."}, "notes": ["The spectrum is that of independent particles, without local fields or spin–orbit coupling. The free electrons' damping isn't calculated, but taken as 0.1 eV. The transitions between bands are smeared by 0.1 eV, and their lifetimes, which would smooth peaks and dips, are left out.", "A reflectance is a flat surface's at normal incidence, and the colour is that of its mirror reflection in daylight. They and ε are means over polarisations. The film is free-standing and has that mean ε, and the sunlight is AM1.5G. The sphere is far smaller than the wavelength, and a value for a range is a mean over photon energy. The dip is the lowest clear local minimum from 390 to 750 nm, and its place is only rough.", "These are the figures of the magnetic order that is given, and can change much with that order. The plasma energy and colour can be far off if the moments are false.", "The lowest plasmon is taken as the first energy at which ε₁ rises through zero with an ε₂ under 2, or under 5 if that zero is sharp. The strongest peak of energy loss can lie far higher. Over 8 eV ε₁ often grazes zero, so the plasmon can be many eV wide, and another zero could have counted. Its energy hasn't been tested against measurement.", "The remaining notes are on the crystal's structure and ground state.", "r²SCAN puts the magnetic metals Cr, Fe and Co too low in energy beside many of their compounds, so one that has been made can seem unstable, most of all where that element is among its competing phases.", "The magnetic orders were compared without spin–orbit coupling, which is strong on Ta, and can change which is lowest.", "r²SCAN can give a metal moments that are too large, or that the real one lacks, and can choose the wrong order."], "structure": {"cell": {"a": 6.768}, "sites": [["Ta", "4a", 0, 0, 0], ["Fe", "16e", 0.6246, 0.6246, 0.6246], ["Ga", "4c", 0.25, 0.25, 0.25]], "relaxed_in": "r²SCAN", "starting_structure": "a calculated one from the Alexandria database"}, "values": {"unscreened_plasma_energy_of_free_electrons_eV": 2.79, "lowest_plasmon_eV": 17.11, "interband_onset_eV": null, "reflectance_percent": {"450 nm": 51, "550 nm": 57, "633 nm": 56, "650 nm": 58}, "permittivity_at_633_nm": {"ε1": -0.22, "ε2": 22}, "dip_in_reflectance": {"wavelength_nm": 460, "reflectance_percent": 51}, "interband_ε2": {"0.5 eV": 68, "0.75 eV": 60, "1 eV": 43, "1.25 eV": 33, "1.5 eV": 36, "2 eV": 22, "3 eV": 19, "5 eV": 10}, "plasmonic_quality_−ε1/ε2_at_633_nm": 0.01, "colour_CIELAB": {"L*": 79, "a*": -4, "b*": 4, "C*": 5}, "sunlight_absorbed_by_an_opaque_piece_percent": 41, "daylight_through_a_10_nm_film_percent": 18, "absorption_of_a_small_sphere_in_water_um2_per_um3": {"400 to 700 nm": 12, "700 to 1350 nm": 3.8}, "mean_interband_ε2_from_800_to_2500_nm": 46}, "ground_state": {"method": "r²SCAN", "program": "dft", "energy_above_hull_meV_per_atom": 93, "magnetic_order": "ferrimagnetic"}, "notes_on_the_results": {"notes": ["The mean ε₁ first rises through zero at 0.52 eV, but with an ε₂ of 71 that is too damped to count as a plasmon. The lowest zero that is sharp, or has little loss, is the plasmon at 17.11 eV.", "The mean ε₂ of the transitions between bands is already over 1 at 0.3 eV, the lowest energy that is looked at, so no onset is given. A clear window, in which it stays under 1 just above the plasmon, is looked for only where the plasmon lies under 5 eV.", "The absorption of a small sphere of it in water has no strong, clear peak between 0.5 and 5 eV, but rises to 52 μm² per μm³ by 5 eV. The sphere's plasmon needs ε₁ near −3.5 and a small ε₂."]}, "run_times": {"this_property": ["r²SCAN single point with independent-particle optics (6 atoms, 11×11×11 k-mesh, 102 bands, k·p interpolation between the k-points, spin-polarised): 70 s on 4 vCPUs (AMD EPYC)."]}}